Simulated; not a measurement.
{"what": "The passage of one K atom through monolayer 1T-ZrS₂ with two S vacancies, one in each face and as close as they can be.", "series": ["Metals through monolayer 1T-ZrS₂ with two S vacancies, one in each face and as close as they can be (the metal changes)", "K through openings in monolayer 1T-ZrS₂ (the opening changes)", "K through sheets with two chalcogen vacancies, one in each face and as close as they can be (the sheet changes)"], "method": "Plane-wave PAW DFT in our DFT code, with a smooth cutoff about 330 eV, Gaussian smearing of 0.01 eV, a dipole correction and a search for lower electronic states at each minimum and top. Structures, and every value that names no other method, are from r²SCAN+rVV10 on Γ alone, at its own lattice constant. The values of HSE06+rVV10, rev-vdW-DF2, RPBE are single points at those structures, and not their own minima or saddles. HSE06's rVV10 has our DFT code's own fitted damping. RPBE has no dispersion. Each value under energies includes the change that r²SCAN+rVV10 gave on a Γ-centred 3×3 k-mesh. The periodic cell is neutral, with one guest, and the sheet free-standing, with no substrate, metal film or field. Energies are static, with no zero-point or thermal terms, and with collinear spin and no spin–orbit coupling.", "search": "The learned potential PET-MAD-S 1.6 proposed the structures: it dropped the atom on up to ten spots of each face (or of one, where they're alike) and put it at 16 random places in the sheet, all within 3.4 Å of the defect's middle, and relaxed 15 ways through, of which 2 had their minima relaxed in DFT. The minima and tops given here were then relaxed in r²SCAN+rVV10, with every atom free and the cell fixed, the tops by a climbing elastic band. The atom was also dropped into the widest channel in r²SCAN+rVV10 itself. The path is the lowest over all those hops, which may be joined through copies by symmetry. Hops that looked far lower than the highest weren't climbed. No path was tried on which the atom stays behind in place of one of the sheet's, so a lower route may exist. The landings and the path were chosen on the coarser k-mesh. In choosing the deepest minimum, one more within 0.15 eV of the lowest was also compared on the finer one.", "lab_check": "The barriers are unchecked, as we found no measured one for a metal's passage through a known opening. Against related measurements, mostly on supported sheets or bulk crystals, r²SCAN+rVV10 missed two of our marks. Taking a top under the free atom's energy plus 0.3 eV as passable, it gave 4 of 5 reported outcomes (3 of them inferred with DFT's help), but not the only one that was blocked, Au at bilayer silica. For K on graphene it gave a binding 46% (0.46 eV) stronger, and a height just over 7% lower, than those on graphite, against marks of 25% and 7%. It met our marks on 6 bond lengths in graphene's holes (1.2% off on average; 4 are EXAFS fits of N-doped carbon powders) and on adatoms' sites and magnetism (5 of 6 right, but not Co's site).", "known_errors": "The search can miss a lower path or minimum. A second one, with other random starts and twice the effort, moved 5 of 58 random cases' barriers by over 0.1 eV: one down by 0.4 eV (53%), and four up by 8 to 14%. Another learned potential led DFT to a barrier over 0.1 eV lower in 2 of 27 (by 4 to 5%), and to such a deeper minimum in 1 of 28 (by 7% of its binding). Cells about twice as large moved 10 barriers by 0.05 eV on average (1.5% of their mean, but 45% of the smallest), and their binding energies by up to 7%, though the cases that depend most on the k-mesh weren't among them. In 4 cases VASP, on the same structures, differed by up to 0.02 eV in the barrier (at most 8%) and up to 0.13 eV in the binding energy (29% of that one).", "definitions": "A minimum counts if the guest has pulled none of the sheet's atoms from its place and lies within 4.2 Å of the defect's axis, or else only where no other was found. A landing is the lowest such one that an atom dropped from that side relaxed into, which can lie within the sheet, or at which the proposed paths stopped at over 1.9 Å from the middle on that side, if the way from there has the same top. A barrier is the path's top over that landing, so it leaves out the energy to get away again afterwards. The binding energy is the free atom's and the empty sheet's, less that of the deepest minimum that counts, which needn't lie on the path. A height is over the sheet's middle plane, as that lies about the atom. The solid metal is bcc K.", "empty_sheet": {"cell": "Zr16S30", "unstrained_lattice_constant_A": 3.678, "faces_are_alike": true, "widest_straight_channel_radius_to_the_nuclei_A": 2.24, "cell_moment_muB": {"r²SCAN+rVV10": 2.0, "HSE06+rVV10": 2.0, "rev-vdW-DF2": 2.0, "RPBE": 2.0}, "about_the_moments": "On the finer k-mesh r²SCAN+rVV10 gives the cell 2.22 μB, so these moments, and the splitting of any levels, come partly from the coarser one.", "highest_filled_and_lowest_empty_level_from_the_upper_vacuum_eV": {"r²SCAN+rVV10": [-5.22, -5.12], "HSE06+rVV10": [-5.25, -4.98]}, "about": "This is the lowest form that was found from starts near the plain cut. One whose atoms have hopped to other sites could be lower.", "largest_move_as_the_opening_relaxed_A": 0.41}, "free_atom_moment_muB": {"r²SCAN+rVV10": 1.0, "HSE06+rVV10": 1.0, "rev-vdW-DF2": 1.0, "RPBE": 1.0}, "outcome": "In its deepest minimum the guest has opened a bond of the sheet, and pushed one S 2.1 Å from its site. That minimum still counts, as each atom keeps at least half of its bonds.", "energies": {"barrier_from_above_eV": {"r²SCAN+rVV10": 2.11, "HSE06+rVV10": 1.83, "rev-vdW-DF2": 1.94, "RPBE": 2.1}, "top_over_the_free_atom_eV": {"r²SCAN+rVV10": -0.42, "HSE06+rVV10": -0.57, "rev-vdW-DF2": -0.44, "RPBE": -0.02}, "top_over_the_deepest_minimum_eV": {"r²SCAN+rVV10": 2.47, "HSE06+rVV10": 2.15, "rev-vdW-DF2": 2.4, "RPBE": 2.58}, "deepest_minimum_over_the_solid_metal_eV": {"r²SCAN+rVV10": -1.97}, "top_over_the_solid_metal_eV": {"r²SCAN+rVV10": 0.5}, "deepest_minimum_over_an_adatom_on_the_perfect_sheet_eV": {"r²SCAN+rVV10": 0.12, "HSE06+rVV10": 0.12, "rev-vdW-DF2": -0.01, "RPBE": -0.05}, "top_over_an_adatom_on_the_perfect_sheet_eV": {"r²SCAN+rVV10": 2.59, "HSE06+rVV10": 2.27, "rev-vdW-DF2": 2.39, "RPBE": 2.53}}, "rates": {"about": "log₁₀ of the passages a second of an atom at the upper landing, by Arrhenius's law with an assumed, and not calculated, attempt frequency of 10¹³ per second. It leaves out getting away on the far side, and the atom's leaving by easier ways.", "at_100_C": {"r²SCAN+rVV10": -15.5, "HSE06+rVV10": -11.7, "rev-vdW-DF2": -13.2, "RPBE": -15.4, "spread_in_decades": 3.8}, "at_400_C": {"r²SCAN+rVV10": -2.8, "HSE06+rVV10": -0.7, "rev-vdW-DF2": -1.5, "RPBE": -2.7, "spread_in_decades": 2.1}}, "landing_from_above": {"height_A": 3.47, "nearest_neighbours_A": {"S": [3.15, 3.15], "Zr": [3.86]}, "guest_hirshfeld_moment_muB": 0.03, "guest_bader_charge_e": 0.9, "largest_move_of_a_sheet_atom_A": 0.17, "cell_moment_muB": {"r²SCAN+rVV10": 1.0, "HSE06+rVV10": 1.0, "rev-vdW-DF2": 1.0, "RPBE": 1.0}, "about_the_moments": "On the finer k-mesh r²SCAN+rVV10 gives the cell 3.89 μB, so these moments, and the splitting of any levels, come partly from the coarser one.", "highest_filled_and_lowest_empty_level_from_the_upper_vacuum_eV": {"r²SCAN+rVV10": [-4.15, -4.02], "HSE06+rVV10": [-4.21, -3.91]}}, "deepest_minimum": {"height_A": -3.33, "nearest_neighbours_A": {"S": [3.17, 3.17], "Zr": [3.91, 3.91]}, "guest_hirshfeld_moment_muB": 0.0, "guest_bader_charge_e": 0.9, "sheet_bonds_opened": ["S–Zr from 2.64 to 4.38 Å"], "sheet_bonds_made": ["S–Zr from 4.62 to 2.63 Å"], "largest_move_of_a_sheet_atom_A": 2.14, "cell_moment_muB": {"r²SCAN+rVV10": 1.0, "HSE06+rVV10": 1.0, "rev-vdW-DF2": 1.0, "RPBE": 1.0}, "highest_filled_and_lowest_empty_level_from_the_upper_vacuum_eV": {"r²SCAN+rVV10": [-5.21, -5.05], "HSE06+rVV10": [-5.26, -4.9]}}, "top_of_the_path": {"height_A": 0.12, "nearest_neighbours_A": {"S": [2.9, 2.97], "Zr": [3.38, 3.56, 3.64, 3.73]}, "guest_hirshfeld_moment_muB": 0.01, "guest_bader_charge_e": 0.8, "sheet_bonds_opened": ["S–Zr from 2.49 to 5.13 Å"], "sheet_bonds_made": ["S–Zr from 4.22 to 2.43 Å"], "largest_move_of_a_sheet_atom_A": 2.55, "cell_moment_muB": {"r²SCAN+rVV10": 1.0, "HSE06+rVV10": 1.0, "rev-vdW-DF2": 1.0, "RPBE": 1.0}, "highest_filled_and_lowest_empty_level_from_the_upper_vacuum_eV": {"r²SCAN+rVV10": [-5.3, -5.11], "HSE06+rVV10": [-5.39, -5.02]}, "energy_of_bending_the_sheet_alone_eV": 2.02}, "path": {"about": "From above to below, in r²SCAN+rVV10, without the finer mesh. Energies count from the landing from above, and the images' include the smearing's entropy.", "steps": [{"minimum_eV": 0.0, "height_A": 3.47, "nearest_neighbours_A": {"S": [3.15, 3.15], "Zr": [3.86]}}, {"hop": "climbed", "top_eV": 2.2, "images_height_A": [3.47, 3.24, 3.13, 0.12, -2.04, -3.81, -3.83, -3.26, -3.47], "images_eV": [0.0, 0.09, 1.07, 2.2, 1.77, 1.34, 0.02, -0.34, 0.0], "images_cell_moment_muB": [1.0, 1.0, 1.0, 1.0, 1.0, 1.0, 1.0, 1.0, 1.0], "its_dips_relaxed": [{"minimum_eV": -0.37, "height_A": -3.33, "nearest_neighbours_A": {"S": [3.17, 3.17], "Zr": [3.91, 3.91]}}]}, {"minimum_eV": 0.0, "height_A": -3.47, "nearest_neighbours_A": {"S": [3.15, 3.15], "Zr": [3.86]}}], "crosses_this_far_from_the_axis_A": 0.8}, "structures": {"about": "Cartesian positions in Å, from r²SCAN+rVV10, of the guest and of 24 of the sheet's atoms about its way.", "cell": [[14.714, 0.0, 0.0], [-7.357, 12.742, 0.0], [0.0, 0.0, 17.0]], "empty": ["Zr -1.08 1.88 0.00", "S -0.90 3.76 1.49", "S -2.80 2.66 -1.49", "Zr 2.81 -4.87 0.00", "Zr 1.08 -1.88 0.00", "S 2.80 -2.66 1.49", "S 0.90 -3.76 -1.49", "Zr 3.03 1.75 -0.27", "S 4.54 0.57 1.35", "S 2.62 -0.50 -1.39", "Zr 0.93 4.80 -0.05", "S 2.76 3.65 1.35", "S 0.88 2.52 -1.39", "Zr 4.62 -1.59 -0.05", "S 4.75 2.74 -1.58", "S -4.75 -2.74 1.58", "Zr -4.62 1.59 0.05", "S -2.62 0.50 1.38", "S -4.54 -0.57 -1.35", "Zr -0.93 -4.80 0.05", "S 0.93 -5.82 1.49", "Zr -3.03 -1.75 0.27", "S -0.88 -2.52 1.39", "S -2.76 -3.65 -1.35"], "landing_from_above": ["K 2.11 1.22 3.29", "Zr -1.06 1.89 -0.07", "S -0.85 3.71 1.49", "S -2.84 2.69 -1.49", "Zr 2.80 -4.87 0.05", "Zr 1.11 -1.87 -0.07", "S 2.79 -2.59 1.49", "S 0.91 -3.80 -1.49", "Zr 2.99 1.73 -0.43", "S 4.48 0.58 1.31", "S 2.66 -0.54 -1.50", "Zr 0.93 4.82 -0.08", "S 2.74 3.59 1.31", "S 0.86 2.57 -1.50", "Zr 4.64 -1.61 -0.08", "S 4.77 2.76 -1.64", "S -4.75 -2.74 1.61", "Zr -4.62 1.60 0.07", "S -2.57 0.51 1.36", "S -4.55 -0.57 -1.34", "Zr -0.93 -4.80 0.07", "S 0.92 -5.81 1.54", "Zr -3.03 -1.75 0.28", "S -0.85 -2.48 1.35", "S -2.77 -3.66 -1.34"], "deepest_minimum": ["K -1.98 0.03 -2.98", "Zr -1.24 1.79 0.43", "S -0.92 3.81 1.72", "S -2.82 2.55 -1.25", "Zr 2.87 -4.94 -0.14", "Zr 1.37 -1.90 -0.62", "S 2.68 -2.66 1.23", "S 0.92 -3.94 -1.79", "Zr 3.01 1.65 -0.28", "S 4.47 0.45 1.32", "S 2.92 -0.49 -1.79", "Zr 0.90 4.74 0.07", "S 2.79 3.55 1.40", "S 0.70 2.35 -1.12", "Zr 4.75 -1.68 -0.14", "S 4.71 2.69 -1.59", "S -4.72 -2.78 1.72", "Zr -4.75 1.64 0.29", "S -2.98 0.61 1.86", "S -4.58 -0.50 -1.25", "Zr -0.89 -5.10 -0.28", "S 0.88 -5.76 1.32", "Zr -3.13 -1.48 0.43", "S -0.61 -0.76 0.21", "S -2.64 -3.44 -1.12"], "top_of_the_path": ["K 0.35 -0.69 0.08", "Zr -1.33 2.24 0.22", "S -0.96 4.03 1.78", "S -2.96 2.79 -1.46", "Zr 2.70 -4.94 0.04", "Zr 2.55 -2.62 -1.95", "S 2.57 -2.47 0.61", "S 0.65 -4.04 -1.63", "Zr 3.11 1.78 -0.38", "S 4.52 0.60 1.30", "S 2.99 -0.23 -1.89", "Zr 0.89 4.83 0.18", "S 2.78 3.56 1.40", "S 0.73 2.38 -1.08", "Zr 4.73 -1.44 -0.22", "S 4.83 2.85 -1.57", "S -4.89 -2.79 1.73", "Zr -4.66 1.60 0.07", "S -2.54 0.51 1.44", "S -4.46 -0.60 -1.21", "Zr -0.97 -4.73 0.22", "S 0.92 -5.85 1.59", "Zr -3.07 -1.85 0.55", "S -1.07 -2.75 1.68", "S -2.83 -3.61 -1.19"]}, "run_times": ["relaxation with r²SCAN+rVV10 in our DFT code (3 atoms): 7 s on 8 vCPUs (AMD EPYC).", "starting structures, relaxed by the learned potential PET-MAD-S 1.6 (46 atoms): 48 s on 4 vCPUs (AMD EPYC).", "r²SCAN+rVV10 relaxations in our DFT code, with searches for lower electronic states, 23 runs (46 to 47 atoms): 153 to 474 s each on 16 vCPUs (AMD EPYC, Intel Xeon).", "a search for resting places and paths, by the learned potential PET-MAD-S 1.6 (47 atoms): 428 s on 8 vCPUs (AMD EPYC).", "r²SCAN+rVV10 climbing elastic band in our DFT code, with a search for lower electronic states at its top, 2 runs (47 atoms): 1,154 to 1,877 s each on 16 vCPUs (AMD EPYC, Intel Xeon).", "single points in our DFT code, with searches for lower electronic states, by r²SCAN+rVV10, rev-vdW-DF2, RPBE, 6 runs (1 to 47 atoms): 65 to 1,044 s each on 16 vCPUs (AMD EPYC, AMD EPYC 9755, Intel Xeon).", "HSE06+rVV10 single point in our DFT code, started from r²SCAN+rVV10's, with searches for lower electronic states, 3 runs (47 atoms): 30 to 82 s each on one H100.", "single points in our DFT code, with searches for lower electronic states, by r²SCAN+rVV10 (46 atoms): 126 s on 16 vCPUs (Intel Xeon).", "HSE06+rVV10 single point in our DFT code, started from r²SCAN+rVV10's, with searches for lower electronic states, 2 runs (1 to 46 atoms): 12 to 54 s each on one H200.", "r²SCAN+rVV10 relaxation of the solid metal in our DFT code (1 atoms): 13 s on 8 vCPUs (AMD EPYC)."]}